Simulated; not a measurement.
{"formula": "Y2ScN3", "space_group": "Immm", "property": "surface energy and band edges", "of": {"face": "(0 1 0)", "termination": "Y2ScN3, with Y2ScN3 at 2.39 Å beneath it as cut"}, "method": {"name": "r²SCAN on a slab, with HSE06 for the band edges that are marked so", "program": "dft", "known_error": "In our tests on ten faces, ionisation energies were on average 0.4 eV off in HSE06 and 0.8 in r²SCAN, and up to 1.1 and 1.7 too low (MgO), and seven faces' affinities 0.3 and 0.4 eV off on average, and up to 0.9 and 1.2; the surface energy is untested."}, "notes": ["The cut breaks 11.7 Y–N (2.40 Å) and 5.9 Sc–N (2.39 Å) bonds per nm², for the two new faces together.", "The slab is bare and stoichiometric. A learned potential (PET-OMat) chose its cut and starting positions, from which r²SCAN relaxed it, with its middle held. A reconstruction may have been missed."], "caution": "The crystal's structure or ground state is in some doubt; see the notes after the results.", "structure": {"cell": {"a": 3.366, "b": 4.789, "c": 10.121}, "sites": [["Y", "4i", 0, 0, 0.3346], ["Sc", "2a", 0, 0, 0], ["N", "2d", 0.5, 0, 0.5], ["N", "4j", 0.5, 0, 0.1577]], "relaxed_in": "r²SCAN", "starting_structure": "a calculated one from the Alexandria database", "slab": {"atoms": 48, "thickness_A": 19.2, "surface_cell": {"a": 3.37, "b": 10.12, "gamma": 90.0}}}, "values": {"surface_energy_J_per_m2": 1.13, "ionisation_energy_eV": 3.42, "electron_affinity_eV": 2.92, "ionisation_energy_hse06_eV": 3.75, "electron_affinity_hse06_eV": 2.71, "gap_at_face_eV": 0.5, "tensile_surface_stress_averaged_over_directions_N_per_m": 2.6, "outer_atoms_move_out_from_slab_middle_A": {"Sc": -0.17, "N": -0.1, "Y": -0.02}}, "ground_state": {"method": "r²SCAN", "program": "dft", "energy_above_hull_meV_per_atom": 59, "magnetic_order": "none"}, "notes_on_the_results": {"notes": ["The remaining notes are on the crystal's structure and ground state.", "In r²SCAN, a gap as narrow as this crystal's is often half the real one, or less."]}, "run_times": {"this_property": ["The learned potential PET-OMat, first guess at the structure, which DFT may not use (6 atoms): 7 s on 4 vCPUs (AMD EPYC).", "The learned potential PET-OMat, screening and relaxations of candidate slabs, 3 runs (at most 128 atoms): from 20 s (1 face) to 2.7 min (14 faces) on 16 vCPUs (AMD EPYC), summing to 3.6 min.", "r²SCAN relaxation in a fixed cell, 6 runs (cell with vacuum): from 13 s (30 atoms, 21 k-points, 4 steps) to 24 s (42 atoms, 25 k-points, 5 steps) on 16 vCPUs (AMD EPYC), summing to 1.9 min.", "r²SCAN single point, 5 runs (cell with vacuum): from 13 s (30 atoms, 36 k-points) to 26 s (42 atoms, 36 k-points) on 16 vCPUs (AMD EPYC), summing to 1.7 min.", "r²SCAN single point, 7 runs: from 10 s (6 atoms, 396 k-points) to 28 s (30 atoms, 27 k-points, cell with vacuum) on 4 vCPUs (AMD EPYC), summing to 2.1 min.", "r²SCAN single point with band energies, 3 runs (cell with vacuum): from 27 s (42 atoms, 36 k-points, bands at 24 k-points) to 47 s (48 atoms, 27 k-points, bands at 23 k-points) on 16 vCPUs (AMD EPYC), summing to 2.0 min.", "r²SCAN single point with band energies (6 atoms, 243 k-points, bands at 1 k-point): 7 s on 4 vCPUs (AMD EPYC).", "HSE06 single point with band energies (6 atoms, 243 k-points, bands at 6 k-points): 10 s on 16 vCPUs (AMD EPYC).", "HSE06 single point, 3 runs (30 atoms, cell with vacuum): from 33 s (10 k-points) to 83 s (16 k-points) on 16 vCPUs (AMD EPYC), summing to 3.1 min.", "Together these used 3.5 vCPU-hours.", "These runs were for 3 cuts of its faces together."]}}